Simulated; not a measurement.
{"formula": "ZnCrN2", "space_group": "Pna2_1", "property": "a calculation that gave no result", "of": {"calculation": "a search for hops corrected by DFT", "settings": {"ion": "Zn", "by": "interstitial", "directions": 3}}, "method": {"name": "a search for hops corrected by DFT, for the crystal as relaxed in r²SCAN", "program": "UPET 0.3.1, and the DFT code"}, "notes": ["The remaining notes are on the crystal's structure and ground state.", "r²SCAN can give a metal moments that are too large, or that the real one lacks, and can choose the wrong order."], "caution": "The crystal's structure or ground state is in some doubt; see the notes after the results.", "structure": {"cell": {"a": 5.511, "b": 6.328, "c": 5.162}, "sites": [["Zn", "4a", 0.0891, 0.122, 0], ["Cr", "4a", 0.076, 0.6268, 0.0025], ["N", "4a", 0.0667, 0.612, 0.641], ["N", "4a", 0.1007, 0.1394, 0.6058]], "relaxed_in": "r²SCAN", "starting_structure": "a calculated one from the Materials Project"}, "ground_state": {"method": "r²SCAN", "program": "dft", "energy_above_hull_meV_per_atom": 57, "magnetic_order": "ferromagnetic"}, "notes_on_the_results": {"notes": ["No barrier is given for interstitial Zn in all three directions, since one candidate hop's saddle wasn't reached or wasn't sought, and the learned potential's rough energy halfway along it, 0.23 eV in this supercell, leaves open that this hop gives a lower path, once 0.13 eV is allowed for that energy's error. The search ran in the learned potential PET-OMat, in a supercell of 64 atoms that repeats every 9.9 Å, with the crystal's lattice held. The interstitial is neutral, since the crystal is a metal. As the potential relaxes it in this supercell, without DFT, the interstitial can rest in several forms. Form A is at (0.18, 0.87, 0.33), with 4 N at 1.98 to 2.24 Å, 1 more N at 2.32 Å, 3 Cr at 2.47 to 2.82 Å and 3 Zn at 2.37 to 2.59 Å. Form B, which is 0.01 eV higher, is a pair of Zn atoms 2.38 Å apart that share one Zn site. Form C, which is 0.06 eV higher, is at (0.31, 0.42, 0.30), with 4 N at 1.92 to 2.22 Å, 3 Cr at 2.43 to 2.55 Å and 2 Zn at 2.39 to 2.49 Å. Form D, which is 0.31 eV higher, is a pair of Zn atoms 2.35 Å apart that share one Zn site. In r²SCAN, form A is the lowest, and form B is 0.07 eV higher, form C is 0.10 eV higher and form D is 0.44 eV higher. Energies are counted from the interstitial's lowest form, and the potential's values, in the same supercell, are in brackets. Those values, all of the potential's other figures below and the lengths of the hops come from structures that the potential relaxed and DFT didn't. The interstitial's hops calculated in r²SCAN are one from form B to form B, in which 3 atoms move, but not in step, by 2.29, 1.62 and 0.92 Å, with its saddle at 0.28 eV (0.25); one from form A to form B, in which 2 atoms move together, by 1.71 and 1.62 Å, at 0.28 eV (0.24); one from form A to form A, in which 2 atoms move together, by 2.37 and 1.72 Å, at 0.33 eV (0.31); one from form A to form B, in which 3 atoms move together, by 2.22, 2.12 and 0.92 Å, at 0.42 eV (0.30); one from form B to form B, in which 3 atoms move together, by 2.49, 1.62 and 0.92 Å, at 0.42 eV (0.30); one from form A to form A, in which 2 atoms move together, by 2.22 and 1.72 Å, at 0.43 eV (0.31). The potential's own energies, on structures that it relaxed and DFT didn't, give 0.30 eV in this supercell. Taken as they stand, DFT's give a path in all three directions at 0.33 eV. That figure is at best an upper limit, and doesn't count as a value. In the supercell the potential has 0.24 eV for the saddle that limits its own easiest path, and on the same structures, with no atom moved, a second potential, MACE-MPA-0, has 0.01 eV.", "The remaining notes are on the crystal's structure and ground state.", "The ground state's bands, in r²SCAN, touch or overlap only slightly, and that functional can close a real gap."]}, "run_times": {"this_calculation": ["The learned potential PET-OMat, relaxations and nudged elastic bands for an interstitial's hops, then single points of the smaller cell in MACE-MPA-0 (65 atoms, at least 23 paths, minima and saddles relaxed again with 257 atoms): 68 min on 16 vCPUs (AMD EPYC).", "The learned potential PET-OMat, finite-difference Hessian to precondition DFT's steps, 10 runs (65 atoms): 33 to 58 s each on 4 vCPUs (AMD EPYC), summing to 8.7 min.", "r²SCAN single point, 20 runs (65 atoms, 96 k-points, spin-polarised): 3.6 to 4.7 min each on 16 vCPUs (AMD EPYC), summing to 81 min.", "Together these used 40 vCPU-hours."]}}